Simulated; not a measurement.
{"property": "energy of a planar fault", "host": "AlSb", "host_structure": "zinc-blende", "fault": "coherent twin boundary on (1 1 1)", "condition": "−3% of normal strain", "series": ["The coherent twin boundary on (1 1 1) in zinc-blende AlSb, by normal strain"], "definition": "The energy is the excess over the perfect crystal, for each unit of the fault's area. The twin is a rotated one, which keeps the crystal's polarity. The strain lies along the normal, with the plane's lattice held. Every functional's energy is at r²SCAN's constant normal stress, and counts the work done against that, which is most of the strain's effect, so their agreement on it says little.", "method": "r²SCAN, with plane waves and PAW, in a periodic cell of 40 atoms with no vacuum, and two boundaries in its 69 Å. The stacking defines the structure, so none was searched for. The atoms and the cell relaxed along the normal, keeping the threefold symmetry. The plane waves faded out smoothly about a cutoff of 300 eV, with Gaussian smearing of 0.01 eV, and energies are taken to zero width. It was relaxed on 6×6×1 k-points, and its energy is on 11×11×1. The DFT code's search for lower electronic states ran on each final structure, and included magnetic ones. HSE06, PBEsol and LDA repeated it as single points on r²SCAN's structures, at 300, 300 and 300 eV. The structures were scaled by 0.997 for PBEsol and 0.989 for LDA, which brings the pure host to that functional's own volume. HSE06 took the coarser mesh, and its energies add r²SCAN's change from that to the finer one. TASK gave band edges alone. There is no spin–orbit coupling, and no vibration or temperature. Neighbours are listed out to 3.26 Å, or to 1.22 times the nearest one's distance if that is more.", "known_errors": "Against measured intrinsic, I2 and single Shockley faults in 20 semiconductors, the median error was 10% (6 mJ/m²) in r²SCAN, 11% in HSE06, 18% in PBEsol and 29% in LDA. r²SCAN missed by a factor of 1.7 to 4.6 in ZnO, where it was low, and in GaN, InN, BeO, ZnS and ZnSe, where it was high. Other stackings' energies weren't checked. Cells half as long again moved 14 faults' energies by 1.2 mJ/m² (0.5%) on average, and at most by 9 (2.5%). The effect of strain or of carriers hasn't been checked against measurements.", "fault_energy_mJ_per_m2": {"r2SCAN": 19.7, "HSE06": 17.7, "PBEsol": 14.2, "LDA": 14.7}, "agreement": "The methods agree on the sign. They span 5.5, or 33% of their mean size.", "band_edges": {"about": "These are one-electron levels of the repeated cell, with no exciton. Each shift is from the perfect crystal's edge, aligned by the atoms' potentials midway between faults, and a narrowing over the gap means that the bands overlap. r²SCAN looked for the edges at the crystal's valleys and along lines of the plane's zone, and the other functionals took its best k-points, which are in the cell's first two reciprocal vectors. A share is a level's within 4 Å of a fault's middle, where 20% of the atoms lie. A level that the fault binds weakly or repels depends on the faults' spacing, and on the field that their steps of potential leave between them. A shift away from the gap comes from the repetition, and a lone fault has none. Against 12 measured falls of an exciton's energy at stacking faults, HSE06's narrowing had a median error of 23% (0.03 eV). It was within 15% for six of seven faults in 4H-SiC and 78% too large for the (4,1) fault, and 31 to 52% too small in GaN, ZnO and GaAs. Other boundaries' levels weren't checked. Cells half as long again moved five narrowings by 0.02 eV (14%) on average, and more than doubled 3C-SiC's, which is polar.", "HSE06": {"perfect_gap_eV": 1.499, "narrowing_eV": 0.001, "last_filled_level": {"shift_eV": -0.003, "share_near_a_fault": 0.2, "k_in_the_plane": [0.0, 0.0]}, "first_empty_level": {"shift_eV": -0.004, "share_near_a_fault": 0.28, "k_in_the_plane": [0.5, 0.0]}}, "r2SCAN": {"perfect_gap_eV": 1.233, "narrowing_eV": 0.002, "last_filled_level": {"shift_eV": -0.003, "share_near_a_fault": 0.2, "k_in_the_plane": [0.0, 0.0]}, "first_empty_level": {"shift_eV": -0.005, "share_near_a_fault": 0.29, "k_in_the_plane": [0.5, 0.0]}}, "TASK": {"perfect_gap_eV": 1.85, "narrowing_eV": -0.018, "last_filled_level": {"shift_eV": -0.003, "share_near_a_fault": 0.2, "k_in_the_plane": [0.0, 0.0]}, "first_empty_level": {"shift_eV": 0.015, "share_near_a_fault": 0.18, "k_in_the_plane": [0.5, 0.0]}}, "agreement_on_the_narrowing": "A method is within 0.01 of zero, so the sign is unsure. They span 0.02, or 286% of their mean size."}, "rise_in_an_electron's_potential_energy_across_the_fault_towards_the_cation_face_eV": {"r2SCAN": 0.006, "HSE06": 0.008, "PBEsol": 0.008, "LDA": 0.008}, "at_the_fault_r2SCAN": {"energy_for_each_cell_of_the_plane_meV": 20.3, "area_of_that_cell_ang2": 16.53, "on_the_coarser_mesh_mJ_per_m2": 20.2, "expansion_along_the_normal_ang": 0.022, "layers_by_cubic_or_hexagonal_stacking": "ccccchccccccccchcccc", "nearest_inequivalent_atoms": [{"element": "Al", "height_ang": -4.79, "stacking": "cubic", "neighbours_ang": "1 Sb at 2.629, 3 Sb at 2.655", "bader_charge_e": 1.87}, {"element": "Sb", "height_ang": -2.16, "stacking": "cubic", "neighbours_ang": "1 Al at 2.629, 3 Al at 2.658", "bader_charge_e": -1.87}, {"element": "Al", "height_ang": -1.32, "stacking": "hexagonal", "neighbours_ang": "1 Sb at 2.643, 3 Sb at 2.658", "bader_charge_e": 1.86}, {"element": "Sb", "height_ang": 1.32, "stacking": "hexagonal", "neighbours_ang": "1 Al at 2.643, 3 Al at 2.656", "bader_charge_e": -1.87}, {"element": "Al", "height_ang": 2.16, "stacking": "cubic", "neighbours_ang": "1 Sb at 2.629, 3 Sb at 2.656", "bader_charge_e": 1.87}, {"element": "Sb", "height_ang": 4.78, "stacking": "cubic", "neighbours_ang": "1 Al at 2.629, 3 Al at 2.655", "bader_charge_e": -1.87}]}, "perfect_crystal_r2SCAN": {"space_group": "F-43m (216)", "unstrained_cell_to_which_the_indices_refer": {"a_ang": 6.178, "b_ang": 6.178, "c_ang": 6.178, "alpha": 90.0, "beta": 90.0, "gamma": 90.0}, "bulk_modulus_at_fixed_shape_and_sites_GPa": 56, "unstrained_gap_eV": 1.5, "stress_xx_yy_zz_GPa_tension_positive": [-1.0, -1.0, -3.5], "atoms": [{"element": "Sb", "neighbours_ang": "1 Al at 2.630, 3 Al at 2.655", "bader_charge_e": -1.87}, {"element": "Al", "neighbours_ang": "1 Sb at 2.630, 3 Sb at 2.655", "bader_charge_e": 1.87}]}, "structure_r2SCAN": {"space_group": "P6_3mc (186)", "cell_ang": [[4.368, 0.0, 0.0], [2.184, 3.783, 0.0], [0.0, 0.0, 69.239]], "atoms_ang": ["Al 0.000 0.000 -0.021", "Sb 0.000 0.000 2.609", "Al 4.368 2.522 3.439", "Sb 4.368 2.522 6.069", "Al 2.184 1.261 6.899", "Sb 2.184 1.261 9.528", "Al 0.000 0.000 10.358", "Sb 0.000 0.000 12.988", "Al 4.368 2.522 13.817", "Sb 4.368 2.522 16.446", "Al 2.184 1.261 17.285", "Sb 2.184 1.261 19.929", "Al 4.368 2.522 20.762", "Sb 4.368 2.522 23.391", "Al 0.000 0.000 24.220", "Sb 0.000 0.000 26.850", "Al 2.184 1.261 27.679", "Sb 2.184 1.261 30.309", "Al 4.368 2.522 31.139", "Sb 4.368 2.522 33.769", "Al 0.000 0.000 34.599", "Sb 0.000 0.000 37.229", "Al 2.184 1.261 38.058", "Sb 2.184 1.261 40.688", "Al 4.368 2.522 41.518", "Sb 4.368 2.522 44.148", "Al 0.000 0.000 44.978", "Sb 0.000 0.000 47.608", "Al 2.184 1.261 48.437", "Sb 2.184 1.261 51.065", "Al 4.368 2.522 51.905", "Sb 4.368 2.522 54.548", "Al 2.184 1.261 55.382", "Sb 2.184 1.261 58.010", "Al 0.000 0.000 58.839", "Sb 0.000 0.000 61.469", "Al 4.368 2.522 62.299", "Sb 4.368 2.522 64.929", "Al 2.184 1.261 65.758", "Sb 2.184 1.261 68.388"]}, "run_times": ["r²SCAN relaxation of the perfect crystal, in the DFT code (2 atoms): 8 s on 8 vCPUs (AMD EPYC).", "r²SCAN relaxation of a fault, with single points of it and of the perfect crystal, in the DFT code (40 atoms): 474 s on 16 vCPUs (Intel Xeon).", "HSE06 single points on r²SCAN's structures, in the DFT code (40 atoms): 405 s on 16 vCPUs (AMD EPYC).", "PBEsol search for the perfect crystal's volume, in the DFT code (2 atoms): 4 s on 8 vCPUs (AMD EPYC).", "PBEsol single points on r²SCAN's structures, in the DFT code (40 atoms): 168 s on 16 vCPUs (AMD EPYC 9755).", "LDA search for the perfect crystal's volume, in the DFT code (2 atoms): 4 s on 8 vCPUs (AMD EPYC).", "LDA single points on r²SCAN's structures, in the DFT code (40 atoms): 197 s on 16 vCPUs (Intel Xeon 6975P-C).", "TASK single points on r²SCAN's structures, in the DFT code (40 atoms): 575 s on 16 vCPUs (Intel Xeon)."]}